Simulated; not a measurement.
{"formula": "C14H13NOS", "space_group": "P2_1", "property": "spin–orbit splittings at the band edges", "method": {"name": "r²SCAN with spin–orbit coupling", "program": "dft", "known_error": "In our tests on 11 semiconductors with no atom heavier than tellurium, r²SCAN's split-off energies were typically 5% under the measured ones (in Carrier and Wei, arXiv:cond-mat/0403409), while its gaps are usually too narrow, and its spin splittings have had only one test against measurement (Sakano et al., arXiv:1205.3005)."}, "notes": ["The bands, and so the gap, were made self-consistent with spin–orbit coupling, with no atom moved.", "Coordinates of k are in the reciprocal axes of the conventional cell.", "The remaining notes are on the crystal's structure and ground state.", "In a crystal of molecules, the gap in r²SCAN+rVV10 was typically 35 to 45% narrower than by G₀W₀ in our tests."], "structure": {"cell": {"a": 5.752, "b": 12.678, "c": 7.904, "beta": 91.78}, "sites": [["C", "2a", 0.0279, 0, 0.2018], ["C", "2a", 0.072, 0.151, 0.0083], ["C", "2a", 0.052, 0.4116, 0.7016], ["C", "2a", 0.1907, 0.7711, 0.6786], ["C", "2a", 0.2429, 0.0483, 0.2191], ["C", "2a", 0.2335, 0.8533, 0.7923], ["C", "2a", 0.2675, 0.1351, 0.1091], ["C", "2a", 0.3197, 0.2841, 0.6151], ["C", "2a", 0.3471, 0.7528, 0.552], ["C", "2a", 0.3455, 0.6675, 0.4206], ["C", "2a", 0.4328, 0.9149, 0.7806], ["C", "2a", 0.4107, 0.3971, 0.348], ["C", "2a", 0.458, 0.3172, 0.4637], ["C", "2a", 0.4932, 0.2103, 0.7134], ["H", "2a", 0.0373, 0.2128, 0.9169], ["H", "2a", 0.0749, 0.8809, 0.3923], ["H", "2a", 0.0367, 0.7226, 0.6894], ["H", "2a", 0.1128, 0.8685, 0.8921], ["H", "2a", 0.1659, 0.2386, 0.5724], ["H", "2a", 0.1735, 0.6489, 0.3656], ["H", "2a", 0.2549, 0.4448, 0.3563], ["H", "2a", 0.377, 0.0198, 0.3069], ["H", "2a", 0.4213, 0.1841, 0.1039], ["H", "2a", 0.4012, 0.1475, 0.7785], ["H", "2a", 0.4662, 0.8307, 0.1401], ["H", "2a", 0.4657, 0.977, 0.8723], ["H", "2a", 0.416, 0.5944, 0.4751], ["O", "2a", 0.3709, 0.7699, 0.1681], ["N", "2a", 0.2554, 0.3717, 0.722], ["S", "2a", 0.142, 0.5619, 0.9524]], "relaxed_in": "r²SCAN+rVV10", "starting_structure": "a measured one from the Crystallography Open Database"}, "values": {"r²SCAN_gap_without_the_coupling_eV": 3.19, "r²SCAN_gap_with_the_coupling_eV": 3.19, "valence_top_at": "near k = (0.33, 0, −0.08)", "conduction_bottom_at": "near k = (0.48, 0.04, 0.46)", "valence_spin_splitting_meV": 2, "conduction_spin_splitting_meV": 0}, "ground_state": {"method": "r²SCAN+rVV10", "program": "dft", "energy_above_hull_meV_per_atom": 205, "magnetic_order": "none"}, "notes_on_the_results": {"notes": ["Without the coupling, neither edge is a threefold level that lies clear of the other bands, so no split-off energy is given.", "Spins at the valence edge: the band's two branches lie 1.5 meV apart. The edge lies 0.196 Å⁻¹ from the zone-boundary point k = (0.5, 0, 0), where time reversal makes them meet, and 11 meV higher than the band there. That is more than the splitting, so the edge has been moved by something else, and no linear coefficient describes it.", "Spins at the conduction edge: the band's two branches lie within 1 meV of each other. At the zone-boundary point k = (0.5, 0, −0.5) the level is fourfold, or nearly, so no one linear coefficient describes it.", "The remaining notes are on the crystal's structure and ground state.", "Its volume ends 9% smaller than in the measured structure from which it began. The calculation leaves out thermal and zero-point expansion."]}, "run_times": {"this_property": ["r²SCAN single point, 2 runs (60 atoms): 20 s (16 k-points) and 26 s (84 k-points) on 16 vCPUs (Intel Xeon).", "r²SCAN single point with band energies, 2 runs (60 atoms, 16 k-points): 23 s (bands at 31 k-points) and 57 s (bands at 76 k-points) on 16 vCPUs (Intel Xeon).", "r²SCAN+SOC single point with band energies (60 atoms, 16 k-points, with a search for the band edges over many further k-points): 3.4 min on 16 vCPUs (Intel Xeon).", "Together these used 88 vCPU-minutes."]}}